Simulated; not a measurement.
{"formula": "Er3SiO4(SeO3)2F", "space_group": "Pnna", "property": "orbital make-up of the electronic states", "method": {"name": "r²SCAN, with Löwdin's projections of the states", "program": "our DFT code", "known_error": "In our tests on 61 crystals, our DFT code and VASP agreed within 0.05 eV on a centre and 1 point on a share nine times in ten, but another choice of orbitals often changes a share by 10 to 60% of itself, and typically moves a centre by 0.1 eV, or by 0.3 for an early metal's d and 0.7 for a metal's p."}, "notes": ["Our DFT code projects the states on free atoms' orbitals, made orthogonal by Löwdin's method, and our own script averages over energy, so counts and shares are approximate.", "A shell's centre is the mean energy of the middle 80% of its filled states, over all its element's atoms, and its marks are the means around their 10% and 90% points. Its count includes its share of the bonds, so a formally empty shell has one too.", "What a shell has below the lowest energy that is counted, as in the 2s bands of N, O and F, is left out, so its count can be short.", "Energies are from the valence-band top, and states are counted down to −12 eV. A shell may have gaps between its marks, so its centre is a mean and needn't be a level. Weight in a distant band can pull a mark far out, and the centre too.", "The shares of the highest filled and the lowest empty state are means over any states that are degenerate with them. Those within 0.3 eV can differ, since a flatter band nearby can outweigh that state.", "The rest of the states lies in shells that aren't named, such as most elements' outer s, or in no orbital, as between the atoms. Most metals' empty p shells aren't projected on, so their neighbours' counts and shares take in part of that weight.", "The d shell of Er is wide enough to take in part of the neighbours' states, so its weight in the filled states can be too high.", "These states are calculated without spin–orbit coupling, which would split Se 4p.", "The remaining notes are on the crystal's structure and ground state.", "Er is calculated as trivalent, with its 4f electrons held in the core, so their moment and levels are left out. Its PAW file is pslibrary's, regenerated with an added f projector that was set by agreement with VASP.", "The gap in r²SCAN is usually too narrow, but the 4f levels that are left out, above all Pr's and Tb's, can really lie inside a wide gap, and make the real one narrower still."], "structure": {"cell": {"a": 5.859, "b": 15.27, "c": 10.21}, "sites": [["Er", "4c", 0.25, 0, 0.126], ["Er", "8e", 0.0686, 0.1524, 0.3867], ["Si", "4c", 0.25, 0, 0.6428], ["Se", "8e", 0.0278, 0.175, 0.883], ["O", "8e", 0.0181, 0.087, 0.9858], ["O", "8e", 0.0227, 0.5267, 0.7739], ["O", "8e", 0.1214, 0.7454, 0.0339], ["O", "8e", 0.1841, 0.6387, 0.2823], ["O", "8e", 0.23, 0.0888, 0.5537], ["F", "4d", 0.941, 0.25, 0.25]], "relaxed_in": "r²SCAN", "starting_structure": "a calculated one from the Materials Project"}, "values": {"filled_shells": {"Er 5d": {"electrons_per_atom": 1.1, "centre_eV": -3.05, "lower_mark_eV": -5.7, "upper_mark_eV": -0.9}, "Si 3p": {"electrons_per_atom": 0.9, "centre_eV": -3.53, "lower_mark_eV": -4.4, "upper_mark_eV": -2.1}, "Se 4p": {"electrons_per_atom": 2.1, "centre_eV": -4.78, "lower_mark_eV": -6.1, "upper_mark_eV": -1.0}, "O 2p": {"electrons_per_atom": 4.9, "centre_eV": -2.31, "lower_mark_eV": -5.5, "upper_mark_eV": -0.5}, "F 2p": {"electrons_per_atom": 5.6, "centre_eV": -3.26, "lower_mark_eV": -4.2, "upper_mark_eV": -2.0}}, "shares_within_0.3_eV_of_the_valence_band_top_percent": {"O 2p": 83, "Se 4p": 6, "Er 5d": 2, "F 2p": 1, "the rest": 7}, "shares_within_0.3_eV_of_the_conduction_band_bottom_percent": {"Se 4p": 50, "O 2p": 23, "Er 5d": 8, "the rest": 18}, "shares_of_the_highest_filled_state_percent": {"O 2p": 75, "Se 4p": 9, "F 2p": 1, "Er 5d": 1, "the rest": 13}, "shares_of_the_lowest_empty_state_percent": {"Se 4p": 53, "O 2p": 22, "Er 5d": 7, "the rest": 18}}, "ground_state": {"method": "r²SCAN", "program": "our DFT code", "energy_above_hull_meV_per_atom": 0, "magnetic_order_without_4f_moments": "none"}, "run_times": {"this_property": ["Our DFT code, r²SCAN single point with density of states (68 atoms, 45 k-points, 240-point k-mesh for the density of states): 8.2 min on 16 vCPUs (Intel Xeon)."]}}